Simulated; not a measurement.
{"film": "amorphous In–Ga–Zn oxide (In:Ga:Zn = 4:1:1)", "defect": "one N in place of an O", "series": "N atoms in place of O in amorphous In–Ga–Zn oxide (In:Ga:Zn = 4:1:1), from site to site", "method": "Plane-wave PAW DFT in our DFT code, at the one k-point (¼, ¼, ¼) and at the film's own fixed lattice. r²SCAN found the structures, with the middle of a smooth cutoff at 330 eV in the searches and then at 540 eV. HSE06, DD-PBE0 and HISS are single points at those structures, at 510 eV. DD-PBE0 has 1/ε∞ = 0.257 of exact exchange, by the film's calculated ε∞, and HISS is a double range-separated hybrid. An even number of electrons was relaxed without spin, and then tested for a lower magnetic state in r²SCAN, but not in the hybrids. \"HSE06, relaxed\" is no single point, but has each structure converged again in HSE06. At each charge DFT relaxed starting structures about the site. Where a first round of those gave a form of the wanted sort, with an even number of electrons, a learned potential proposed more. The lowest form of that sort was taken, which needn't be the lowest in the cell. Where hops were searched, it then settled, step by step, into any lower minimum that it reaches with its charge kept, either over less than 0.2 eV or, if that minimum is no hop away, by a way no higher than its lowest hop. The film wasn't annealed about it. At −1 it's the ion N³⁻ at the chosen O's site, or within 2.5 Å of it. At 0 that N has one hole, and at +1 it's bonded to a neighbouring O, wherever the two then lie. A lone N with two holes, or one that is bonded to several O, wasn't searched. A single hole counts as trapped if two atoms have at least 0.45 of its spin in r²SCAN, by Hirshfeld's moments. r²SCAN tends to spread a hole, and to distort the film too little about it. It may find none where a hybrid would, and the hybrids' single points may bind one too weakly. That, or a missed form, would make the correlation energy U too low. A formation energy has the Fermi level at the same method's conduction edge, counts N from ½N₂ and O from ½O₂ at rest, and has Kumagai and Oba's correction for a charge's images. A level (q/q′) is the Fermi level at which those charges' lowest forms tie. Unless they say otherwise, levels are counted from the same method's conduction edge in the perfect cell, with its atoms at rest, so a positive one is in the band. The valence edge is that cell's highest filled level, and a level under it means that the holes would rather be in the band. Two charges' forms may lie at different places, and what is calculated from both then includes the energy of that move. The edges are from a 2×2×2 mesh through Γ. Electrons that spread over more than a quarter of the atoms are the band's, and give no value. Atoms' charges and spins, lengths and harmonic wavenumbers are r²SCAN's, the last with all but the defect's own atoms held. A free energy adds the ideal gases, those atoms' modes and an O₂'s spin states, less the chosen O's three modes for each O of the film that those atoms include or replace, and no other change in the film's vibrations or edges. To see whether the glass itself had relaxed, each of r²SCAN's forms was undone and relaxed, which can miss a gain. A form one hop away wasn't, and may include one. It's the end of a hop that was recorded, and others may end lower. In, Ga and Zn count as bonded to O, F or N within 2.65, 2.35 and 2.5 Å, and to Cl within 0.35 more. Two anions are bonded within 2.1 Å, or 2.3 with Cl. A metal's count of O leaves out an added O₂. Its bond to O is broken or made if it passes that length by 0.15 Å on both sides. Coordinates are in Å from the middle of the defect's anions, or from the O that has most of a lone hole, as are a form's distances to the chosen site and to other forms. The film's change leaves out any atom that is added or taken out, with its bonds.", "film's_making": "The film is modelled by 7 cubic, periodic and stoichiometric cells of 174 atoms, with no surface and no hydrogen of their own. A learned potential cooled each from a melt, at 10 K/ps from 1,900 to 700 K, at no pressure. 1 more of this film's cells was dropped for beginning to crystallise. r²SCAN relaxed the cells to zero pressure, though a cube keeps a shear stress of about 1 GPa, and aged them: it put a vacancy (neutral, and +2) or a proton at each O, or a hydride beside each metal atom, relaxed, undid that and relaxed again, and kept any form that was over 0.04 eV lower with no O–O or metal–metal bond. A wider search can still find lower ones. A sputtered or ALD film isn't made so, and its structure may differ.", "known_errors": "At 30 sites of ten such defects in three compositions, r²SCAN's search was repeated with up to twice the starts and other random shakes. Of their 55 forms, 51 kept their energy within 0.05 eV. The other four differed by 0.3 to 0.5 eV (20 to 35% of r²SCAN's mean gap), two each way, so a search can miss a lower form. In cells four times as large, relaxed again in r²SCAN at the lower cutoff and with no new search, 55 formation energies moved by 0.13 eV, and 39 levels by 0.12 (root mean squares; both about 9% of that gap). Those of charged added O, of two holes and of two trapped electrons moved by up to 0.5. At the same structures, 16 r²SCAN levels differed in VASP by 0.04 eV, and 47 formation energies by 0.08 (root mean squares; 3 and 6% of that gap). From each method's conduction edge, 27 two-electron levels of added O, and of N, F or Cl in an O's place, lay on average 0.60 eV higher in r²SCAN than in the RPA with G₀W₀'s edge, and 0.42 higher in HSE06 (20 and 14% of G₀W₀'s gap). DD-PBE0's and HISS's differed from the RPA's by 2 and 4% of it (root mean squares).", "lab_check": "No energy or level of this defect in an amorphous film was compared with a measurement, so those and their trends with composition are unchecked. In crystals, the enthalpies of making Zn₃N₂, GaN and InN from their metals' oxides and N₂, with O₂ given off, were compared with measured ones, at 298 K and with r²SCAN's harmonic modes. HSE06's were 8% too low (0.39 eV for each N; a root mean square), which misses our bar of 0.2 eV, DD-PBE0's 8%, r²SCAN's 6% and HISS's 3%. HSE06's changes between metals were off by 22% of the measured changes, within our bar of 50%. In crystalline ZnO, the (0/−1) level's depth under the conduction edge was compared with a measured optical threshold. HSE06's was 45% too shallow (0.95 eV), which misses our bar of 0.3 eV, r²SCAN's 72%, DD-PBE0's 30% and HISS's 27%, though a threshold can overstate a level's depth. There HSE06 puts most of the neutral form's hole on N, as is observed. The level's change between oxides is unchecked. HSE06's gap of amorphous InGaZnO₄ is 21% under measured ones, and DD-PBE0's and HISS's are 8 to 9% over.", "cell": {"atoms": "In48 Ga12 Zn12 O102", "side_Å": 13.17, "film's_density_g/cm³": 6.37}, "site": "cell 5, site 103 (In3), an O that was chosen at random, apart from its cell's others", "that_O_in_the_perfect_film": {"its_metals_(and_how_many_O_each_has)": "In at 2.11 Å (5 O), In at 2.11 Å (5 O), In at 2.11 Å (6 O)", "Bader_charge_e": -1.3, "electron's_potential_energy_over_the_mean_at_O_eV": 0.08, "atoms_within_3.5_Å_of_it_xyz": "O 0.00 0.00 0.00; In 0.45 2.00 -0.49; In 0.13 -1.46 -1.52; In -1.48 -0.88 1.22; In 2.72 -0.18 0.54; O -0.79 -2.69 0.02; O 2.02 1.76 0.88; O 2.32 -1.11 -1.31; O -1.36 -0.64 -2.65; O -1.13 2.05 -2.03; O -3.16 0.14 0.15; O -1.93 0.77 2.54; O 2.22 -1.97 1.54; O -0.42 -1.81 2.85; In -2.77 0.75 -1.83; O -0.96 3.25 0.47; O 1.64 1.99 -2.25"}, "cell's_gap_eV": {"r²SCAN": 1.22, "HSE06": 2.22, "DD-PBE0": 2.98, "HISS": 3.11, "HSE06, relaxed": 2.3}, "calculated_static_permittivity_in_the_correction": 14.0, "charges": [{"charge": "+1", "starting_structures": "33", "it_is": "N bonded to an O", "bonds": ["O–N at 1.529 Å"], "its_anions": [{"atom": "O", "its_metals_(and_how_many_O_each_has)": "In at 2.09 Å (5 O), In at 2.56 Å (5 O)", "Bader_charge_e": -0.86}, {"atom": "N", "its_metals_(and_how_many_O_each_has)": "In at 2.13 Å (4 O), In at 2.14 Å (5 O), In at 2.22 Å (4 O)", "Bader_charge_e": -0.91}], "from_the_chosen_site_Å": 1.03, "film's_change": {"furthest_move": "O by 1.58 Å", "move_over_0.5_Å": "1 O", "bonds_broken": "2 In–O and 1 Ga–O"}, "atoms_within_3.5_Å_xyz": "O 0.50 -0.38 0.43; N -0.50 0.38 -0.43; In -2.20 -0.36 0.64; In 2.25 0.58 -0.20; In -0.50 -0.94 -2.10; In -0.17 2.49 -1.03; O 1.83 -0.55 -1.97; O -1.56 -2.21 -0.61; O -1.14 -1.34 2.29; In -0.25 -2.77 0.95; O 1.53 2.52 0.17", "its_own_atoms'_wavenumbers_cm⁻¹": [752, 626, 537, 502, 267, 194], "highest_filled_Kohn–Sham_level,_where_it's_over_the_valence_edge_and_lies_at_the_defect,_from_the_conduction_edge_eV": {"r²SCAN": -0.76, "HSE06": -1.71, "DD-PBE0": -2.47, "HISS": -2.6, "HSE06, relaxed": -1.61}, "formation_energy_eV": {"r²SCAN": 5.94, "HSE06": 5.87, "DD-PBE0": 6.22, "HISS": 6.38, "HSE06, relaxed": 5.88}, "of_which_the_images'_correction_in_r²SCAN_eV": 0.08, "to_add_for_a_free_energy_eV": {"against": "1 bar of N₂ and 0.2 bar of O₂"}}, {"charge": "0", "starting_structures": "7, of which 1 shared their charge with a band, or had no bond to hold it", "its_anions": [{"atom": "N", "its_metals_(and_how_many_O_each_has)": "In at 2.13 Å (5 O), In at 2.13 Å (4 O), In at 2.14 Å (4 O)", "Bader_charge_e": -1.15, "spin": 0.78}], "atoms_with_at_least_0.1_of_the_hole's_spin": [{"atom": "N", "its_metals_(and_how_many_O_each_has)": "In at 2.13 Å (5 O), In at 2.13 Å (4 O), In at 2.14 Å (4 O)", "Bader_charge_e": -1.15, "spin": 0.78, "is_the_defect's_own_atom": true}], "from_the_chosen_site_Å": 0.2, "film's_change": {"furthest_move": "In by 0.11 Å"}, "atoms_within_3.5_Å_xyz": "N 0.00 0.00 0.00; In -1.36 -0.97 1.32; In 0.62 2.00 -0.43; In 0.29 -1.56 -1.43; O 2.14 1.62 0.99; O -0.64 -2.81 0.11; O -1.22 -0.71 -2.56; O -1.00 2.00 -1.97; O 2.51 -1.18 -1.23; O -3.03 0.09 0.24; In 2.99 -0.26 0.61; In -2.62 0.68 -1.75; O -1.80 0.70 2.65; O -0.82 3.21 0.55; O 1.80 1.95 -2.18; O 2.35 -2.02 1.63", "formation_energy_eV": {"r²SCAN": 4.73, "HSE06": 4.74, "DD-PBE0": 4.75, "HISS": 4.8, "HSE06, relaxed": 4.75}}, {"charge": "−1", "starting_structures": "25", "it_is": "a nitride ion", "its_anions": [{"atom": "N", "its_metals_(and_how_many_O_each_has)": "In at 2.11 Å (4 O), In at 2.13 Å (4 O), In at 2.14 Å (5 O), In at 2.18 Å (4 O)", "Bader_charge_e": -1.55}], "from_the_chosen_site_Å": 0.22, "film's_change": {"furthest_move": "O by 0.90 Å", "move_over_0.5_Å": "1 O and 2 In", "bonds_broken": "1 In–O", "bonds_made": "2 In–O"}, "atoms_within_3.5_Å_xyz": "N 0.00 0.00 0.00; In 0.39 1.97 -0.65; In 0.02 -1.40 -1.61; In -1.64 -0.87 1.05; In 2.04 -0.33 0.69; O 2.33 -1.04 -1.38; O -0.99 -2.72 -0.16; O 2.29 1.77 0.72; O -1.49 -0.64 -2.79; O -1.26 2.03 -2.19; O -2.13 0.75 2.39; O -0.58 -1.88 2.66; O 2.06 -2.28 1.35; O -3.38 0.16 -0.02; O -1.03 3.24 0.30; O 1.52 2.01 -2.42", "its_own_atoms'_wavenumbers_cm⁻¹": [653, 531, 469], "highest_filled_Kohn–Sham_level,_where_it's_over_the_valence_edge_and_lies_at_the_defect,_from_the_conduction_edge_eV": {"HISS": -2.76}, "formation_energy_eV": {"r²SCAN": 4.23, "HSE06": 4.08, "DD-PBE0": 3.78, "HISS": 4.0, "HSE06, relaxed": 4.03}, "of_which_the_images'_correction_in_r²SCAN_eV": 0.1, "to_add_for_a_free_energy_eV": {"against": "1 bar of N₂ and 0.2 bar of O₂", "100 °C": -0.04}}], "between_the_charges'_forms_in_r²SCAN_Å": {"+1 and 0": 1.2, "+1 and −1": 0.8, "0 and −1": 0.4}, "levels_from_the_conduction_edge_eV": {"(+1/−1)": {"r²SCAN": -0.86, "HSE06": -0.89, "DD-PBE0": -1.22, "HISS": -1.19, "HSE06, relaxed": -0.93}, "(+1/0)": {"r²SCAN": -1.21, "HSE06": -1.12, "DD-PBE0": -1.47, "HISS": -1.59, "HSE06, relaxed": -1.14}, "(0/−1)": {"r²SCAN": -0.5, "HSE06": -0.66, "DD-PBE0": -0.97, "HISS": -0.8, "HSE06, relaxed": -0.72}}, "those_levels_over_the_valence_edge_eV": {"(+1/−1)": {"r²SCAN": 0.37, "HSE06": 1.33, "DD-PBE0": 1.76, "HISS": 1.91, "HSE06, relaxed": 1.37}, "(+1/0)": {"r²SCAN": 0.01, "HSE06": 1.1, "DD-PBE0": 1.51, "HISS": 1.52, "HSE06, relaxed": 1.16}, "(0/−1)": {"r²SCAN": 0.72, "HSE06": 1.57, "DD-PBE0": 2.01, "HISS": 2.31, "HSE06, relaxed": 1.58}}, "correlation_energy_U,_the_second_electron's_level_less_the_first's_eV": {"r²SCAN": 0.7, "HSE06": 0.46, "DD-PBE0": 0.5, "HISS": 0.79, "HSE06, relaxed": 0.42}, "stablest_of_these_charges_at_the_conduction_edge,_before_any_hop": {"r²SCAN": "−1", "HSE06": "−1", "DD-PBE0": "−1", "HISS": "−1", "HSE06, relaxed": "−1"}, "those_methods_agree_on_it": true, "note_on_the_runs": "A run of rough relaxations has up to four, with the time of all and the steps of the longest.", "run_times": ["rough r²SCAN relaxations of a search, in our DFT code, 26 runs (174 atoms): 60 to 2,428 s each on 4 vCPUs (AMD EPYC, Intel Xeon).", "relaxations with a learned potential, and not DFT, 2 runs (174 atoms): 6 to 7 s each on one shared H100.", "r²SCAN relaxation and single point, in our DFT code, 3 runs (174 atoms): 228 to 471 s each on 8 vCPUs (AMD EPYC, Intel Xeon).", "single points in HSE06, DD-PBE0, HISS, with the search for lower states, in our DFT code, 3 runs (174 atoms): 53 to 137 s each on one H100.", "HSE06 relaxation and single point, in our DFT code, 3 runs (174 atoms): 25 to 50 s each on one H100.", "r²SCAN force constants by finite differences, in our DFT code, 3 runs (174 atoms): 176 to 1,454 s each on 8 vCPUs (AMD EPYC, Intel Xeon).", "the molecule N₂ in each method, with its modes, in our DFT code (2 atoms): 248 s on 8 vCPUs (Intel Xeon).", "the molecule O₂ in each method, in our DFT code (2 atoms): 58 s on one H200.", "rough r²SCAN relaxations of a search, in our DFT code (174 atoms): 53 s on 8 vCPUs (AMD EPYC).", "r²SCAN relaxation and single point, in our DFT code (174 atoms): 18 s on one H200.", "single points in HSE06, DD-PBE0, HISS, with the search for lower states, in our DFT code (174 atoms): 40 s on one H200.", "HSE06 relaxation and single point, in our DFT code (174 atoms): 23 s on one H200.", "single points in r²SCAN, HSE06, DD-PBE0, HISS, with the search for lower states, in our DFT code (174 atoms): 136 s on one H200.", "single points in HSE06, with the search for lower states, in our DFT code (174 atoms): 39 s on one H200."]}